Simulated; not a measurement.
{"formula": "Na3Sb3O6(AsO4)2", "space_group": "P2_1/c", "property": "electric field gradients and quadrupole couplings", "method": {"name": "r²SCAN", "program": "dft", "known_error": "In our tests on 74 crystals, 83 quadrupole couplings of various elements lay typically 10% from the measured ones, and within 25% four times in five, though small ones can be far off."}, "notes": ["The gradients are for atoms at rest. Vzz is the tensor's principal value of largest size. A coupling is the size of eQVzz/h, for the isotope's tabulated quadrupole moment Q (Stone, IAEA, INDC(NDS)-0833, 2021). A site's number counts its element's sites in the structure's order.", "Spin–orbit coupling is left out, which can move the gradients at and beside Sb. In our tests it moved some heavy elements' by next to nothing, and Bi's in Bi₂Se₃ by over half.", "The remaining notes are on the crystal's structure and ground state.", "The gap in r²SCAN is typically 20 to 30% too narrow, by our tests."], "structure": {"cell": {"a": 6.469, "b": 7.284, "c": 12.533, "beta": 107.37}, "sites": [["Na", "2a", 0, 0, 0], ["Na", "4e", 0.4613, 0.2117, 0.0671], ["Sb", "2c", 0, 0, 0.5], ["Sb", "4e", 0.0232, 0.2408, 0.253], ["As", "4e", 0.416, 0.7348, 0.161], ["O", "4e", 0.0335, 0.7028, 0.9053], ["O", "4e", 0.0661, 0.006, 0.8022], ["O", "4e", 0.1016, 0.1884, 0.4155], ["O", "4e", 0.2945, 0.7259, 0.762], ["O", "4e", 0.3171, 0.5322, 0.0938], ["O", "4e", 0.3301, 0.1893, 0.2557], ["O", "4e", 0.3895, 0.5968, 0.571]], "relaxed_in": "r²SCAN", "starting_structure": "a calculated one from the Materials Project"}, "values": {"sites": {"Na1": {"Vzz_1e21_V_per_m2": -0.99, "asymmetry": 0.31, "isotope": "23Na", "quadrupole_coupling_size_MHz": 2.5, "highest_NQR_line_MHz": 1.27}, "Na2": {"Vzz_1e21_V_per_m2": -0.97, "asymmetry": 0.74, "isotope": "23Na", "quadrupole_coupling_size_MHz": 2.44, "highest_NQR_line_MHz": 1.33}, "Sb1": {"Vzz_1e21_V_per_m2": 14.7, "asymmetry": 0.21, "isotope": "121Sb", "quadrupole_coupling_size_MHz": 193, "highest_NQR_line_MHz": 57.4}, "Sb2": {"Vzz_1e21_V_per_m2": 12.2, "asymmetry": 0.44, "isotope": "121Sb", "quadrupole_coupling_size_MHz": 160, "highest_NQR_line_MHz": 46.3}, "As": {"Vzz_1e21_V_per_m2": -9.2, "asymmetry": 0.17, "Vzz_axis": "towards a neighbouring O", "isotope": "75As", "quadrupole_coupling_size_MHz": 69.2, "highest_NQR_line_MHz": 34.7}, "O1": {"Vzz_1e21_V_per_m2": 13.1, "asymmetry": 0.35, "isotope": "17O", "quadrupole_coupling_size_MHz": 8.08, "highest_NQR_line_MHz": 2.37}, "O2": {"Vzz_1e21_V_per_m2": 13.4, "asymmetry": 0.44, "isotope": "17O", "quadrupole_coupling_size_MHz": 8.27, "highest_NQR_line_MHz": 2.4}, "O3": {"Vzz_1e21_V_per_m2": 11.3, "asymmetry": 0.66, "isotope": "17O", "quadrupole_coupling_size_MHz": 7.02, "highest_NQR_line_MHz": 1.97}, "O4": {"Vzz_1e21_V_per_m2": 13.4, "asymmetry": 0.68, "isotope": "17O", "quadrupole_coupling_size_MHz": 8.28, "highest_NQR_line_MHz": 2.31}, "O5": {"Vzz_1e21_V_per_m2": 13.1, "asymmetry": 0.67, "isotope": "17O", "quadrupole_coupling_size_MHz": 8.13, "highest_NQR_line_MHz": 2.27}, "O6": {"Vzz_1e21_V_per_m2": 14.6, "asymmetry": 0.42, "isotope": "17O", "quadrupole_coupling_size_MHz": 9.03, "highest_NQR_line_MHz": 2.62}, "O7": {"Vzz_1e21_V_per_m2": 14.1, "asymmetry": 0.17, "isotope": "17O", "quadrupole_coupling_size_MHz": 8.7, "highest_NQR_line_MHz": 2.59}}}, "ground_state": {"method": "r²SCAN", "program": "dft", "energy_above_hull_meV_per_atom": 0, "magnetic_order": "none"}, "notes_on_the_results": {"notes": ["By Löwdin's projections, As's p orbital along the axis of Vzz holds 0.66 electrons, and the two across it 0.67 each on average. These counts move charge from anions to cations, so they compare only between sites with like neighbours, and to about 0.03 electron. In our tests an imbalance of under 0.2 electron followed the gradient poorly."]}, "run_times": {"this_property": ["r²SCAN single point with electric field gradients (44 atoms, 72 k-points): 21 s on 16 vCPUs (AMD EPYC).", "r²SCAN single point (44 atoms, 72 k-points): 36 s on 16 vCPUs (AMD EPYC).", "Together these used 15 vCPU-minutes."]}}